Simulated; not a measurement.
{"formula": "K2CdPo2", "space_group": "Ibam", "property": "electric field gradients and quadrupole couplings", "method": {"name": "r²SCAN+rVV10", "program": "dft", "known_error": "In our tests on 74 crystals, 83 quadrupole couplings of various elements lay typically 10% from the measured ones, and within 25% four times in five, though small ones can be far off."}, "notes": ["The gradients are for atoms at rest. Vzz is the tensor's principal value of largest size. A coupling is the size of eQVzz/h, for the isotope's tabulated quadrupole moment Q (Stone, IAEA, INDC(NDS)-0833, 2021).", "Spin–orbit coupling is left out, which can move the gradients at and beside Po. In our tests it moved some heavy elements' by next to nothing, and Bi's in Bi₂Se₃ by over half.", "We haven't compared a gradient at Po with measurement, so the known error doesn't cover it.", "The remaining notes are on the crystal's structure and ground state.", "Nearly all the compounds of Po from which the hull is built are copies of like elements' compounds, so a missing competing phase is likelier than usual.", "Without spin–orbit coupling, the gap in r²SCAN+rVV10 of a compound of Pb, Bi or Po can be far wider than the real one, as it is in PbTe and Bi₂Te₃.", "With spin–orbit coupling a gap in r²SCAN+rVV10 is usually too narrow, so it needn't be nearer the real one than the gap without."], "caution": "Some of these results are doubtful; see the notes after them.", "values": {"sites": {"K": {"Vzz_1e21_V_per_m2": -0.69, "asymmetry": 0.82, "Vzz_axis": "along b (towards a neighbouring Po)", "isotope": "39K", "quadrupole_coupling_size_MHz": 1.0, "highest_NQR_line_MHz": 0.554}, "Cd": {"Vzz_1e21_V_per_m2": 0.56, "asymmetry": 0.59}, "Po": {"Vzz_1e21_V_per_m2": -53.1, "asymmetry": 0.22}}}, "structure": {"cell": {"a": 7.549, "b": 14.485, "c": 7.277}, "sites": [["K", "8j", 0.1861, 0.3622, 0], ["Cd", "4a", 0, 0, 0.25], ["Po", "8j", 0.2104, 0.1159, 0]], "relaxed_in": "r²SCAN+rVV10", "starting_structure": "a guess, made by putting other elements into another crystal's structure, with its cell estimated from like compounds, by learned potentials and a fit to DFT's volumes"}, "ground_state": {"method": "r²SCAN+rVV10", "program": "dft", "energy_above_hull_meV_per_atom": 0, "magnetic_order": "none"}, "notes_on_the_results": {"notes": ["Where the asymmetry is near 1, Vzz's sign and axis say little."]}, "run_times": {"this_property": ["r²SCAN+rVV10 single point with electric field gradients (10 atoms, 96 k-points): 77 s on 4 vCPUs (Intel Xeon)."]}}